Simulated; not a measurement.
{"material": "amorphous Sr₀.₉Y₀.₁O₁.₀₅ on 4H-SiC", "family": "amorphous insulators on GaN and silicon carbide", "design": {"channel": "4H-SiC", "host": "Sr", "guest": "Y", "share": 0.1, "nitrogen": 0}, "what": "one cell of amorphous Sr₀.₉Y₀.₁O₁.₀₅", "formula": "Sr41Y4O47", "method": "Quenched from the melt with the learned potential PET-MAD, which also gave the vibrations, and relaxed with its cell in r²SCAN (our DFT code). The gap with vibrations is from one snapshot, so its difference from the gap at rest is noisy. A gap is at Γ. It passes over one filled level for every 20 anions, and up to as many empty ones that are spread over fewer than ten atoms. Our DFT code is version 0.2.0, and VASP is version 6.6.1, in our patched build r10. PET-MAD gives forces in two ways, as the gradient of its energy and by a quicker direct prediction, which needn't agree with it. This cell was quenched with the gradient, and the glasses in the method's own check against measurements with the direct forces. The optical permittivity is from r²SCAN in VASP.", "check_against_measurements": {"summary": "Barriers for holes were compared with 18 photoemission values from three groups, mostly of simple oxides on GaN. A change of insulator within one group's values was 0.63 eV off, against 1.03 eV for predicting no change, but among the metal oxides alone it was hardly better than predicting no change. Barriers for electrons failed the same check (1.6 eV off, no better than no change), and oxynitrides, the interface's own dipole and the other properties are unchecked.", "properties": {"barrier for holes": {"bar": "missed, with an error in a change of 0.63 eV, where 0.5 was allowed and predicting no change gives 1.03", "least_change_taken_as_resolved": "0.65 eV"}}, "failed": {"barrier for electrons": "an error in a change of 1.63 eV, against a bar of 0.50 and 1.60 for predicting no change"}}, "known_limit": "Against 12 measured cases on GaN and SiC, ten of this method's conduction edges were within about 0.8 eV, as often high as low. MgO's was about 3 eV too low, and that of an oxide of Al and Ti 1.5 eV too high. So a change in the barrier for electrons between insulators was no better than predicting none.", "caveats": ["By our own rule, a cell is partly crystallised if its cations' strongest Bragg peak is over half a perfect crystal's. Glassy ones have 0.15 to 0.4 of it, and some lie between.", "The hybrid's gaps of these glasses can miss those of real films by about 2 eV either way. Silica's is 9.9 eV against a measured 8.9 (Afanas'ev and Stesmans, 2000), and MgO's barriers on GaN are 2.3 eV for holes and 0.1 for electrons, against a measured 1.2 and 2.8 (Supardan and colleagues, 2019)."], "quench_ps": 13.8, "partly_crystallised": false, "density_g_cm3": 4.193, "optical_permittivity_zz": 3.304, "gap_ev": {"r2scan": 2.535, "hse06": 3.464, "dielectric_dependent_pbe0": 4.621, "dielectric_dependent_pbe0_with_vibrations": 4.23}, "cations": {"Sr": {"anions_around": 4.902, "median_bond_angstrom": 2.492}, "Y": {"anions_around": 5.25, "median_bond_angstrom": 2.237}}, "largest_force_left_ev_angstrom": 0.044, "structure_from_learned_potential": {"lattice_angstrom": [[12.325, 0.0, 0.0], [0.0, 12.325, 0.0], [0.0, 0.0, 12.325]], "sites_fractional": [["O", 0.5422, 0.7511, 0.8674], ["Sr", 0.5833, 0.4563, 0.1743], ["O", 0.8991, 0.1463, 0.7113], ["O", 0.5131, 0.0425, 0.3749], ["O", 0.9127, 0.6273, 0.9558], ["Sr", 0.5378, 0.1387, 0.5427], ["O", 0.4518, 0.3921, 0.0208], ["Sr", 0.8902, 0.7438, 0.603], ["Sr", 0.8165, 0.4795, 0.0434], ["Sr", 0.7343, 0.4754, 0.449], ["O", 0.7185, 0.3207, 0.1159], ["O", 0.7824, 0.0678, 0.1991], ["Sr", 0.8311, 0.0139, 0.8423], ["Sr", 0.1667, 0.1461, 0.3032], ["Sr", 0.4995, 0.055, 0.8053], ["O", 0.528, 0.1243, 0.1369], ["O", 0.4013, 0.5129, 0.7636], ["Sr", 0.3532, 0.7892, 0.9061], ["Y", 0.5214, 0.7254, 0.2187], ["Sr", 0.502, 0.5682, 0.9215], ["Sr", 0.2992, 0.6555, 0.3909], ["Y", 0.4418, 0.9909, 0.2244], ["O", 0.7956, 0.907, 0.003], ["O", 0.1716, 0.63, 0.2431], ["O", 0.8879, 0.6081, 0.4485], ["Sr", 0.2226, 0.886, 0.6808], ["O", 0.8723, 0.3541, 0.493], ["O", 0.6112, 0.7815, 0.3713], ["Sr", 0.4633, 0.8668, 0.4724], ["O", 0.674, 0.6306, 0.1573], ["Sr", 0.3679, 0.2275, 0.0962], ["Sr", 0.9372, 0.0215, 0.5641], ["Sr", 0.1132, 0.4247, 0.3194], ["O", 0.4398, 0.5658, 0.2828], ["O", 0.5674, 0.2321, 0.7318], ["O", 0.5903, 0.3693, 0.352], ["Sr", 0.7205, 0.7381, 0.9694], ["Y", 0.6661, 0.0107, 0.0726], ["Sr", 0.7906, 0.7136, 0.3158], ["O", 0.1867, 0.4839, 0.9886], ["O", 0.9513, 0.3554, 0.9525], ["Sr", 0.4033, 0.3899, 0.3722], ["O", 0.2002, 0.7322, 0.7953], ["O", 0.2281, 0.2179, 0.9539], ["Sr", 0.7873, 0.5597, 0.7708], ["O", 0.1154, 0.2741, 0.4494], ["Sr", 0.6202, 0.292, 0.9363], ["O", 0.3798, 0.8284, 0.2979], ["O", 0.9847, 0.0868, 0.9631], ["O", 0.5307, 0.9629, 0.6382], ["O", 0.7397, 0.1346, 0.4731], ["Sr", 0.1855, 0.0274, 0.9727], ["Sr", 0.0321, 0.2233, 0.8237], ["O", 0.1041, 0.8412, 0.0263], ["O", 0.9429, 0.7904, 0.2248], ["O", 0.559, 0.8867, 0.1393], ["O", 0.1492, 0.3733, 0.7248], ["Sr", 0.0165, 0.7729, 0.8405], ["Sr", 0.596, 0.7854, 0.6961], ["O", 0.6931, 0.4641, 0.6319], ["O", 0.3156, 0.7589, 0.5583], ["Sr", 0.9224, 0.2073, 0.3849], ["Sr", 0.6487, 0.2039, 0.2763], ["Sr", 0.3094, 0.5289, 0.1296], ["O", 0.6771, 0.4883, 0.9155], ["Sr", 0.2454, 0.8115, 0.1626], ["Sr", 0.2581, 0.605, 0.6699], ["O", 0.3894, 0.2894, 0.5418], ["Sr", 0.3009, 0.3779, 0.8669], ["O", 0.0386, 0.0306, 0.3858], ["Sr", 0.9438, 0.9477, 0.1144], ["Sr", 0.9977, 0.483, 0.5515], ["Sr", 0.7141, 0.9651, 0.3735], ["O", 0.9757, 0.5941, 0.7033], ["Sr", 0.0477, 0.5051, 0.8589], ["Y", 0.2222, 0.3304, 0.5694], ["O", 0.8553, 0.8688, 0.4595], ["O", 0.2769, 0.036, 0.1637], ["O", 0.3184, 0.9683, 0.8394], ["O", 0.2649, 0.338, 0.2295], ["Sr", 0.1143, 0.323, 0.0658], ["O", 0.7727, 0.7604, 0.7595], ["O", 0.2208, 0.4889, 0.4884], ["O", 0.0214, 0.8852, 0.6713], ["Sr", 0.5151, 0.4005, 0.6582], ["Sr", 0.0331, 0.6747, 0.1053], ["Sr", 0.7677, 0.2608, 0.6303], ["O", 0.0118, 0.2682, 0.2217], ["Sr", 0.0259, 0.8397, 0.3841], ["O", 0.6665, 0.094, 0.9181], ["O", 0.3879, 0.6997, 0.0788], ["Sr", 0.8773, 0.2109, 0.0844]]}, "structure_after_r2scan": {"lattice_angstrom": [[12.008, 0.188, -0.219], [0.188, 12.566, -0.63], [-0.219, -0.63, 12.374]], "sites_fractional": [["O", 0.5867, 0.7109, 0.8618], ["Sr", 0.5778, 0.4451, 0.185], ["O", 0.8963, 0.0926, 0.725], ["O", 0.5369, 0.0367, 0.3726], ["O", 0.878, 0.6199, 0.9579], ["Sr", 0.5044, 0.144, 0.5415], ["O", 0.4392, 0.3971, 0.0245], ["Sr", 0.9174, 0.731, 0.5843], ["Sr", 0.7874, 0.4692, 0.0161], ["Sr", 0.7271, 0.4743, 0.4642], ["O", 0.7025, 0.3237, 0.0927], ["O", 0.7766, 0.0718, 0.1873], ["Sr", 0.7691, 0.9682, 0.8017], ["Sr", 0.1643, 0.1667, 0.3125], ["Sr", 0.4535, 0.0913, 0.7989], ["O", 0.5216, 0.1205, 0.1546], ["O", 0.3822, 0.4726, 0.7566], ["Sr", 0.4239, 0.8118, 0.9297], ["Y", 0.5229, 0.7178, 0.2167], ["Sr", 0.4956, 0.557, 0.9205], ["Sr", 0.3022, 0.6793, 0.3955], ["Y", 0.4452, 0.9893, 0.2271], ["O", 0.7822, 0.9168, 0.9793], ["O", 0.1618, 0.6893, 0.2462], ["O", 0.9112, 0.5588, 0.4331], ["Sr", 0.2814, 0.8874, 0.6846], ["O", 0.8363, 0.3478, 0.5509], ["O", 0.6359, 0.7852, 0.3505], ["Sr", 0.4941, 0.8754, 0.4667], ["O", 0.6689, 0.6111, 0.1514], ["Sr", 0.3725, 0.2369, 0.1051], ["Sr", 0.9681, 0.992, 0.5645], ["Sr", 0.0866, 0.4463, 0.3453], ["O", 0.4375, 0.5797, 0.2862], ["O", 0.5796, 0.2258, 0.7145], ["O", 0.5902, 0.3673, 0.3547], ["Sr", 0.7297, 0.7496, 0.0288], ["Y", 0.6486, 0.0188, 0.0594], ["Sr", 0.8074, 0.6886, 0.3137], ["O", 0.1464, 0.4936, 0.01], ["O", 0.937, 0.3409, 0.9559], ["Sr", 0.3981, 0.4129, 0.3847], ["O", 0.2705, 0.7431, 0.8075], ["O", 0.2358, 0.219, 0.9556], ["Sr", 0.7683, 0.6154, 0.7803], ["O", 0.1039, 0.3073, 0.4704], ["Sr", 0.6087, 0.2827, 0.9204], ["O", 0.388, 0.8339, 0.2982], ["O", 0.0138, 0.111, 0.0089], ["O", 0.4385, 0.9972, 0.6246], ["O", 0.7665, 0.1143, 0.4678], ["Sr", 0.1982, 0.0308, 0.992], ["Sr", 0.0224, 0.1943, 0.8427], ["O", 0.0977, 0.8401, 0.0231], ["O", 0.8967, 0.7964, 0.1911], ["O", 0.5525, 0.8799, 0.1142], ["O", 0.1281, 0.365, 0.7318], ["Sr", 0.0767, 0.7698, 0.823], ["Sr", 0.577, 0.7344, 0.6679], ["O", 0.6431, 0.5598, 0.6187], ["O", 0.3884, 0.7467, 0.5677], ["Sr", 0.9241, 0.2139, 0.4099], ["Sr", 0.6455, 0.1867, 0.3043], ["Sr", 0.2997, 0.532, 0.1359], ["O", 0.6603, 0.4544, 0.8606], ["Sr", 0.2558, 0.8102, 0.1448], ["Sr", 0.2985, 0.6143, 0.6671], ["O", 0.387, 0.2957, 0.5281], ["Sr", 0.2756, 0.3832, 0.8792], ["O", 0.0428, 0.0452, 0.3865], ["Sr", 0.9377, 0.956, 0.0898], ["Sr", 0.9875, 0.4557, 0.5884], ["Sr", 0.7488, 0.9506, 0.3474], ["O", 0.9761, 0.6075, 0.7228], ["Sr", 0.0129, 0.4844, 0.8639], ["Y", 0.2329, 0.358, 0.5856], ["O", 0.892, 0.8438, 0.439], ["O", 0.2771, 0.046, 0.1788], ["O", 0.3392, 0.9699, 0.8667], ["O", 0.259, 0.358, 0.2331], ["Sr", 0.1014, 0.3178, 0.0791], ["O", 0.7642, 0.796, 0.6953], ["O", 0.2345, 0.5044, 0.4975], ["O", 0.0757, 0.8561, 0.653], ["Sr", 0.5498, 0.4097, 0.6783], ["Sr", 0.0255, 0.6759, 0.0857], ["Sr", 0.7684, 0.2106, 0.6445], ["O", 0.0013, 0.2859, 0.2445], ["Sr", 0.0396, 0.8538, 0.3289], ["O", 0.6225, 0.0832, 0.9061], ["O", 0.3978, 0.6841, 0.0708], ["Sr", 0.8674, 0.218, 0.1031]]}, "run_times": ["r²SCAN and HSE06 on the channel's crystal in our DFT code (8 atoms): 8 s on 16 vCPUs (Intel Xeon).", "melt and quench of the insulator on the channel with PET-MAD, 10 runs (272 atoms): 729 to 3,270 s each on 16 vCPUs (AMD EPYC, Intel Xeon).", "r²SCAN relaxation of the stack in our DFT code, 10 runs (368 atoms): 318 to 1,386 s each on 16 vCPUs (Intel Xeon).", "melt, quench and vibrations of the glass with PET-MAD, on its energy's gradient, 6 runs (92 atoms): 2,217 to 3,689 s each on 4 vCPUs (AMD EPYC).", "r²SCAN relaxation of the glass in our DFT code, 6 runs (92 atoms): 146 to 707 s each on 16 vCPUs (AMD EPYC, Intel Xeon).", "levels of the glass in our DFT code, once with HSE06 and twice with dielectric-dependent PBE0, 6 runs (92 atoms): 239 to 490 s each on 16 vCPUs (AMD EPYC, Intel Xeon)."]}